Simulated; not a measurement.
{"about": "The threshold displacement energy is the least kinetic energy that one atom of a crystal has to be given for a defect to be left behind. It decides which ions and electrons damage the crystal in plasma etching, ion implantation and electron microscopy, and it depends strongly on the direction of the kick.", "case": "C, bonded to 4 C, in C (diamond structure), kicked in one direction (random direction 3, along [−1 −0.48 0.9], 16° from pointing at a bonded neighbour)", "series": ["Displacing C, bonded to 4 C, in C (diamond structure), as the kick's direction (indexed in cubic axes) changes", "Displacing an atom A, bonded to 4 A, in crystals A of the diamond structure, with the kick's direction fixed (random direction 3, along [−1 −0.48 0.9], 16° from pointing at a bonded neighbour), as the crystal changes"], "method": "Born–Oppenheimer molecular dynamics in r²SCAN, in VASP (plane waves to 400 eV, the PAW files C_GW_new, the Γ point alone, no spin, and Gaussian smearing of 0.1 eV), in a cell of 184 atoms at the lattice constants of r²SCAN. One atom of the relaxed crystal is given the kick, and our own velocity Verlet integrator moves the atoms on VASP's forces. Friction on the half of the atoms that lie farthest from the kick stands in for the rest of the crystal. A trajectory ends once every atom is back on a site of its own element, though not necessarily its first one, or once the damage has stopped changing. What is left is then relaxed, and counts as damage if an atom is still out of place and the cell lies over 0.5 eV above the perfect one. The kick is raised in strides of 20%, or more while no atom gets far, and the first stride that leaves damage is halved. Where an atom first went over 1.8 bonds and came back, at under two thirds of the threshold, the kicks 9.5% on either side are tried too.", "limits": "The nuclei are classical and start at rest, with no thermal or zero-point motion, which would blur the threshold. The electrons stay in their lowest state without spin, so excited states and doping play no part. The cell as a whole is neutral, though a vacancy and an interstitial in it can take opposite charges. Damage counts as lasting if it's still there at the end, however small the barrier to its healing, so much of it may not survive at room temperature. A stronger kick doesn't always leave more damage, and a narrow window of damage can be missed between the kicks that were tried, or below them.", "tests_of_the_method": "The cell's size, the friction and the rules for ending a trajectory were tested without DFT, on 180 thresholds in eight classical models of Si, diamond, SiC, GaN, CdTe, quartz and MgO, against longer runs in cells of about 4,000 atoms with no friction, and with the damage relaxed in both. Of the thresholds for any damage, 60% were the same and 86% within 20%, but 8% differed by over a factor of 1.5, and those for a vacancy and an interstitial did about as well. In the same models a search in steps of 9.5% found a lower window of damage in a tenth of the cases, a median 30% lower. The PAW files' errors at short range are from two free atoms' energy in r²SCAN, in VASP at 400 eV, less that with all electrons, in PySCF. Of 24 relaxed vacancy–interstitial pairs that were drawn at random (in Al2O3, AlN, GaAs, Ge, MgO, Si3N4, SiC, SiGe, SiO2), and run for 0.5 ps at about 250 K, 24 lasted. ", "lab_check": "In tetrahedral semiconductors this method passed its check against measurements. It sets r²SCAN's least threshold for a vacancy and an interstitial, over 10 to 16 directions, against one study's least threshold for each atom, as measured by irradiation with electrons: Si in Si, 10.4 against 12.9 eV (−19%, Loferski and Rappaport, Phys. Rev. 111, 432 (1958)); Ge in Ge, 9.52 against 14.5 eV (−34%, Loferski and Rappaport, Phys. Rev. 111, 432 (1958)); C in diamond, 31.1 against 35 eV (−11%, Phys. Rev. B 14, 3690 (1976)); C in SiC (3C), 18 against 21 eV (−14%, Limoge, C. R. Physique 9, 370 (2008)); As in GaAs, 10.4 against 10 eV (+4%, Barry et al., IEEE Trans. Nucl. Sci. 37, 1726 (1990)); P in InP, 10.4 against 8 eV (+30%, Massarani and Bourgoin, Phys. Rev. B 34, 2470 (1986)); Ga in GaN, 23.7 against 19 eV (+25%, IEEE Trans. Nucl. Sci. (2002)). The median error is 19%, against a pass mark of 25%. Of the 13 pairs whose measured values differ by a factor of 1.5 or more, 11 are in the right order, against a mark of 80%, and the error in their log ratios is 32% of those ratios' size, against a mark of 50%. Our rule for an empty site was changed after InP's first results had been seen. That is 7 of the 14 atoms that were planned, and the rest were left out for their cost and their little use in chips. Indium in InP wasn't among them, as its two measurements disagree (3 to 4 eV, and 6.7), but our 10.4 eV is at least 55% over both, and with 6.7 the pairs' order would just miss its mark. Our damage may be among any element and has to last only a picosecond or less, whereas a measurement is put down to one element, and sees only defects that last far longer.", "crystal_in_r²SCAN": {"name": "C (diamond structure)", "axes_in_which_directions_are_indexed_Å": {"a": [3.558, 0.0, 0.0], "b": [0.0, 3.558, 0.0], "c": [0.0, 0.0, 3.558]}, "volume_per_atom_Å³": 5.63, "masses_Da": {"C": 12.01}, "shortest_distance_between_the_supercell's_images_Å": 11.0, "the_struck_atom's_bonds_Å": {"C": [1.54, 1.54, 1.54, 1.54]}, "the_struck_atom's_Bader_charge": 0.0, "mean_Bader_charges": {"C": 0.0}}, "direction": {"name": "random direction 3, along [−1 −0.48 0.9], 16° from pointing at a bonded neighbour", "unit_vector": [-0.701, -0.335, 0.629], "atoms_near_its_line": [{"element": "C", "ahead_Å": 1.48, "aside_Å": 0.42}, {"element": "C", "ahead_Å": 2.37, "aside_Å": 0.85}, {"element": "C", "ahead_Å": 3.85, "aside_Å": 0.47}, {"element": "C", "ahead_Å": 4.08, "aside_Å": 1.52}, {"element": "C", "ahead_Å": 4.21, "aside_Å": 1.12}]}, "threshold_displacement_energy_in_r²SCAN": {"for_any_lasting_damage": {"eV": 53.8, "between_eV": [51.4, 56.3]}, "for_a_vacancy_and_an_interstitial": {"eV": 53.8, "between_eV": [51.4, 56.3]}, "about": "Each is the middle of the two kicks that it lies between. The second needs an empty site: one that is left over when as many sites as possible are each given an atom of their own, within 0.8 of their shortest bond, or 0.65 for an atom of another element that has a nearer site. The second is usually sought up to three times the first, or 153 eV. The first also counts switched bonds and swapped atoms, if they cost over 0.5 eV. Either counts damage among any of the crystal's elements, and not only the struck one."}, "kicks_tried_in_r²SCAN": [{"kick_eV": 11.9, "outcome": "no damage: the crystal healed", "farthest_move_of_the_struck_atom_Å": 0.6, "most_kinetic_energy_of_another_atom_eV": 4.2, "fs": 44, "steps": 28, "drift_in_energy_as_percent_of_the_kick": 1.5}, {"kick_eV": 20.6, "outcome": "no damage: the crystal healed", "farthest_move_of_the_struck_atom_Å": 0.76, "most_kinetic_energy_of_another_atom_eV": 8.4, "fs": 59, "steps": 44, "drift_in_energy_as_percent_of_the_kick": 0.9}, {"kick_eV": 24.8, "outcome": "no damage: the crystal healed", "farthest_move_of_the_struck_atom_Å": 0.85, "most_kinetic_energy_of_another_atom_eV": 10.7, "fs": 62, "steps": 50, "drift_in_energy_as_percent_of_the_kick": 0.4}, {"kick_eV": 29.7, "outcome": "no damage: the crystal healed", "farthest_move_of_the_struck_atom_Å": 0.98, "most_kinetic_energy_of_another_atom_eV": 13.1, "fs": 52, "steps": 46, "drift_in_energy_as_percent_of_the_kick": 0.6}, {"kick_eV": 35.7, "outcome": "no damage: the crystal healed", "farthest_move_of_the_struck_atom_Å": 1.19, "most_kinetic_energy_of_another_atom_eV": 16.4, "fs": 75, "steps": 59, "drift_in_energy_as_percent_of_the_kick": -0.6}, {"kick_eV": 42.8, "outcome": "no damage: the crystal healed", "farthest_move_of_the_struck_atom_Å": 1.46, "most_kinetic_energy_of_another_atom_eV": 20.2, "fs": 92, "steps": 86, "drift_in_energy_as_percent_of_the_kick": 0.1}, {"kick_eV": 51.4, "outcome": "no damage: the crystal healed", "farthest_move_of_the_struck_atom_Å": 1.75, "most_kinetic_energy_of_another_atom_eV": 24.3, "fs": 212, "steps": 145, "drift_in_energy_as_percent_of_the_kick": -0.1}, {"kick_eV": 56.3, "outcome": "damage (empty sites: 1 C; atoms between sites or sharing one: 2 C)", "farthest_move_of_the_struck_atom_Å": 2.23, "most_kinetic_energy_of_another_atom_eV": 26.8, "stored_energy_eV": 16.54, "fs": 305, "steps": 184, "drift_in_energy_as_percent_of_the_kick": 0.3}, {"kick_eV": 61.6, "outcome": "damage (empty sites: 1 C; atoms between sites or sharing one: 2 C)", "farthest_move_of_the_struck_atom_Å": 2.28, "most_kinetic_energy_of_another_atom_eV": 29.3, "stored_energy_eV": 16.48, "fs": 236, "steps": 152, "drift_in_energy_as_percent_of_the_kick": -0.6}], "course_of_the_weakest_damaging_kick_in_r²SCAN": {"kick_eV": 56.3, "columns": ["fs", "the struck atom's distance from its site, Å", "its kinetic energy, eV", "the cell's potential energy, eV"], "rows": [[2.25, 0.64, 38.53, 16.74], [3.45, 0.89, 17.5, 28.05], [4.99, 1.07, 13.19, 16.22], [7.17, 1.28, 10.71, 21.63], [10.65, 1.55, 6.49, 30.79], [16.53, 1.82, 2.19, 40.99], [24.69, 1.87, 1.15, 44.15], [35.97, 1.88, 0.47, 45.01], [53.67, 1.49, 0.85, 41.84], [79.98, 1.2, 5.89, 34.43], [121.56, 2.13, 0.5, 34.2], [180.85, 2.01, 0.03, 27.41], [270.8, 1.95, 0.06, 24.12]], "highest_potential_energy": {"eV": 45.47, "as_percent_of_the_kick": 81, "fs": 34.6, "the_struck_atom's_distance_from_its_site_Å": 1.89}, "most_kinetic_energy_of_another_atom": {"element": "C", "eV": 26.77, "fs": 5.5}, "closest_approaches_Å": {"C–C": 0.87}, "error_of_the_PAW_files_for_two_free_atoms_that_close_as_percent_of_the_kick": {"C–C": 0.0}}, "what_it_leaves_in_r²SCAN": {"kick_eV": 56.3, "the_struck_atom_ends": "on another site of its own element, 2.0 Å from its start", "empty_sites": [{"element": "C", "from_the_struck_atom's_site_Å": 0.0}], "atoms_out_of_place": 2, "those_atoms": [{"atom": "another C (number 117)", "moved_Å": 1.83, "nearest_site": "C", "from_that_site_Å": 0.81, "from_the_nearest_empty_site_or_its_periodic_image_Å": 3.23, "shares_that_site_with_number": 7, "neighbours_Å": [["C", 1.32], ["C", 1.44], ["C", 1.46], ["C", 1.48]]}, {"atom": "another C (number 7)", "moved_Å": 0.55, "nearest_site": "C", "from_that_site_Å": 0.55, "from_the_nearest_empty_site_or_its_periodic_image_Å": 4.23, "shares_that_site_with_number": 117, "neighbours_Å": [["C", 1.32], ["C", 1.4], ["C", 1.43]]}], "atoms_that_took_a_like_atom's_site": 1, "stored_energy_eV": 16.54, "stored_as_percent_of_the_kick": 29}, "energies_by_method": {"about": "Single points in VASP, without spin, on the r²SCAN structures from the kick of 56.3 eV, each less the perfect cell's energy in the same method. They show how far the methods agree on the energies behind the threshold, and aren't thresholds themselves.", "potential_energy_of_its_highest_frame": {"r²SCAN": {"eV": 45.47}, "PBEsol": {"eV": 43.64, "percent_over_r²SCAN": -4.0}, "RPBE": {"eV": 44.41, "percent_over_r²SCAN": -2.3}, "HSE06": {"eV": 46.39, "percent_over_r²SCAN": 2.0}, "with_other_settings": {"r²SCAN on four k-points": {"eV": 45.51, "percent_over_r²SCAN": 0.1}}, "the_methods_agree_on_its_sign": true}, "energy_stored_in_the_relaxed_damage": {"r²SCAN": {"eV": 16.55}, "PBEsol": {"eV": 15.77, "percent_over_r²SCAN": -4.7}, "RPBE": {"eV": 16.12, "percent_over_r²SCAN": -2.6}, "HSE06": {"eV": 17.38, "percent_over_r²SCAN": 5.0}, "with_other_settings": {"r²SCAN on four k-points": {"eV": 16.65, "percent_over_r²SCAN": 0.7}}, "the_methods_agree_on_its_sign": true}, "spin": "In r²SCAN, from parallel moments on the atoms around the damage, spin lowers its energy by 0.82 eV (5%), with a net moment of 2.0 μB."}, "projectiles_from_r²SCAN's_threshold_for_any_damage": {"about": "The least energy with which each could hand a free atom of this element 53.8 eV, in one head-on collision. These aren't a real ion's thresholds: it loses energy on its way in and pushes on several atoms at once, but in a compound can hand on more by way of another element's atom.", "ions_eV": {"H": 188.0, "He": 71.7, "B": 53.9, "F": 56.7, "Ar": 75.7, "As": 113.0, "Xe": 175.0}, "electron_keV": 239.0}, "structures": {"about": "Lengths are in Å, positions are Cartesian, and atoms are counted from 0.", "primitive_cell": {"symbols": ["C", "C"], "cell": [[0.0, 1.7788, 1.7788], [1.7788, 0.0, 1.7788], [1.7788, 1.7788, 0.0]], "positions": [[2.6682, 2.6682, 2.6682], [0.0, 0.0, 0.0]]}, "struck_atom_of_the_primitive_cell": 0, "supercell_in_primitive_vectors": [[-5, 2, 3], [3, 3, -2], [-4, 2, -2]], "struck_atom_of_the_supercell": {"number": 0, "starts_at": [11.562, -9.783, -4.447]}, "supercell_after_the_kick_of_56.3_eV": {"symbols": ["C", "C", "C", "C", "C", "C", "C", "C", "C", "C", "C", "C", "C", "C", "C", "C", "C", "C", "C", "C", "C", "C", "C", "C", "C", "C", "C", "C", "C", "C", "C", "C", "C", "C", "C", "C", "C", "C", "C", "C", "C", "C", "C", "C", "C", "C", "C", "C", "C", "C", "C", "C", "C", "C", "C", "C", "C", "C", "C", "C", "C", "C", "C", "C", "C", "C", "C", "C", "C", "C", "C", "C", "C", "C", "C", "C", "C", "C", "C", "C", "C", "C", "C", "C", "C", "C", "C", "C", "C", "C", "C", "C", "C", "C", "C", "C", "C", "C", "C", "C", "C", "C", "C", "C", "C", "C", "C", "C", "C", "C", "C", "C", "C", "C", "C", "C", "C", "C", "C", "C", "C", "C", "C", "C", "C", "C", "C", "C", "C", "C", "C", "C", "C", "C", "C", "C", "C", "C", "C", "C", "C", "C", "C", "C", "C", "C", "C", "C", "C", "C", "C", "C", "C", "C", "C", "C", "C", "C", "C", "C", "C", "C", "C", "C", "C", "C", "C", "C", "C", "C", "C", "C", "C", "C", "C", "C", "C", "C", "C", "C", "C", "C", "C", "C"], "cell": [[8.894, -3.5576, -5.3364], [1.7788, 1.7788, 10.6728], [0.0, -10.6728, -3.5576]], "positions": [[10.44, -10.96, -3.34], [8.9, -12.45, -7.12], [9.73, -9.82, -2.65], [7.05, -12.44, -5.36], [11.55, -8.04, -2.69], [8.92, -10.69, -5.35], [11.56, -9.79, -0.89], [8.35, -12.36, -3.51], [8.0, -8.01, -2.67], [5.32, -10.66, -5.35], [9.78, -6.23, -2.67], [7.12, -8.9, -5.34], [11.56, -4.45, -2.67], [8.89, -7.12, -5.33], [9.78, -8.01, -0.89], [7.02, -10.62, -3.55], [11.56, -6.23, -0.89], [8.89, -8.92, -3.56], [11.56, -8.01, 0.89], [8.82, -10.67, -1.74], [6.23, -8.0, -0.89], [3.56, -10.67, -3.56], [8.01, -6.22, -0.89], [5.33, -8.87, -3.57], [9.79, -4.43, -0.88], [7.12, -7.12, -3.56], [11.62, -2.68, -0.92], [8.9, -5.33, -3.55], [8.0, -8.0, 0.89], [5.32, -10.67, -1.77], [9.78, -6.22, 0.89], [7.1, -8.89, -1.77], [11.6, -4.47, 0.89], [8.89, -7.12, -1.78], [9.78, -8.0, 2.66], [7.1, -10.67, 0.02], [11.56, -6.22, 2.66], [8.89, -8.89, 0.01], [11.58, -7.99, 4.44], [8.89, -10.67, 1.78], [4.44, -6.23, -0.89], [1.78, -8.89, -3.56], [6.19, -4.46, -0.89], [3.56, -7.11, -3.57], [7.87, -2.67, -0.88], [5.34, -5.34, -3.56], [10.02, -0.82, -1.1], [7.11, -3.55, -3.55], [4.45, -7.99, 0.89], [1.78, -10.67, -1.78], [6.22, -6.22, 0.89], [3.59, -8.89, -1.82], [8.01, -4.43, 0.88], [5.35, -7.11, -1.79], [10.01, -2.69, 0.92], [7.11, -5.33, -1.77], [11.61, -0.92, 0.94], [8.9, -3.51, -1.74], [6.23, -8.0, 2.67], [3.58, -10.68, -0.01], [8.01, -6.22, 2.66], [5.35, -8.9, 0.0], [9.79, -4.44, 2.66], [7.12, -7.11, 0.0], [11.61, -2.69, 2.73], [8.9, -5.33, 0.0], [8.0, -8.0, 4.44], [5.33, -10.68, 1.78], [9.79, -6.23, 4.44], [7.11, -8.89, 1.78], [11.56, -4.46, 4.46], [8.89, -7.11, 1.78], [9.79, -8.02, 6.24], [7.1, -10.67, 3.55], [11.57, -6.25, 6.23], [8.89, -8.89, 3.56], [4.42, -4.47, 0.89], [1.8, -7.11, -1.8], [6.18, -2.68, 0.91], [3.55, -5.34, -1.78], [7.78, -0.82, 0.97], [5.32, -3.56, -1.78], [4.44, -6.22, 2.65], [1.9, -8.89, -0.1], [6.22, -4.44, 2.67], [3.64, -7.17, -0.08], [8.0, -2.65, 2.66], [5.32, -5.35, 0.0], [9.78, -0.91, 2.68], [7.05, -3.58, 0.0], [6.23, -6.22, 4.44], [3.58, -8.89, 1.78], [8.01, -4.44, 4.44], [5.34, -7.11, 1.78], [9.78, -2.67, 4.45], [7.12, -5.32, 1.78], [11.57, -0.89, 4.45], [8.91, -3.52, 1.74], [8.01, -6.22, 6.22], [5.34, -8.89, 3.56], [9.78, -4.45, 6.23], [7.12, -7.11, 3.55], [11.56, -2.67, 6.23], [8.9, -5.33, 3.55], [2.66, -2.68, 0.89], [0.0, -5.33, -1.79], [4.43, -0.89, 0.9], [1.78, -3.56, -1.78], [6.18, 0.93, 0.89], [3.56, -1.78, -1.78], [4.43, -2.68, 2.68], [1.73, -5.28, -0.06], [6.17, -0.89, 2.71], [3.55, -3.57, 0.0], [7.98, 0.89, 2.7], [5.31, -1.78, 0.0], [4.44, -4.45, 4.44], [0.76, -8.64, 1.87], [6.23, -2.67, 4.45], [3.6, -5.3, 1.81], [8.0, -0.89, 4.45], [5.32, -3.56, 1.79], [9.78, 0.89, 4.45], [7.02, -1.77, 1.84], [4.44, -6.22, 6.22], [1.89, -8.94, 3.66], [6.23, -4.45, 6.22], [3.57, -7.11, 3.56], [8.01, -2.67, 6.23], [5.34, -5.33, 3.56], [9.78, -0.89, 6.23], [7.12, -3.55, 3.55], [11.57, 0.9, 6.22], [8.89, -1.78, 3.57], [6.23, -6.21, 7.98], [3.58, -8.9, 5.37], [8.01, -4.45, 8.0], [5.34, -7.11, 5.33], [9.79, -2.65, 8.02], [7.12, -5.33, 5.33], [11.58, -0.87, 8.0], [8.9, -3.56, 5.34], [4.45, 0.89, 2.66], [1.78, -1.78, 0.01], [4.44, -0.9, 4.46], [1.77, -3.57, 1.78], [6.22, 0.89, 4.46], [3.55, -1.78, 1.78], [4.46, -2.68, 6.22], [1.77, -5.36, 3.55], [6.22, -0.89, 6.22], [3.55, -3.56, 3.56], [8.0, 0.89, 6.22], [5.31, -1.78, 3.58], [4.45, -4.44, 7.99], [1.78, -7.12, 5.34], [6.22, -2.68, 8.0], [3.55, -5.34, 5.33], [7.98, -0.89, 7.99], [5.34, -3.56, 5.33], [9.78, 0.88, 8.0], [7.12, -1.78, 5.34], [2.74, 2.68, 2.61], [0.0, 0.0, 0.0], [4.46, 0.89, 6.23], [1.78, -1.78, 3.56], [4.46, -0.9, 8.01], [1.77, -3.56, 5.33], [6.22, 0.89, 8.0], [3.57, -1.8, 5.34], [4.44, -2.68, 9.79], [1.78, -5.34, 7.11], [6.21, -0.9, 9.79], [3.56, -3.56, 7.11], [7.96, 0.91, 9.78], [5.34, -1.79, 7.12], [4.46, 2.67, 8.01], [1.86, -0.04, 5.33], [4.46, 0.89, 9.8], [1.79, -1.78, 7.11], [6.22, 2.68, 9.78], [3.58, -0.01, 7.13], [4.45, 2.67, 11.55], [1.79, -0.01, 8.91]]}}, "run_times": ["r²SCAN relaxation of the crystal's own cell in VASP (2 atoms): 37 s on 16 vCPUs (AMD EPYC).", "r²SCAN relaxation in VASP (184 atoms): 259 s on 32 vCPUs (AMD EPYC).", "a leg of a r²SCAN trajectory in VASP, 22 runs (184 atoms): 202 to 6,146 s each on 32 vCPUs (AMD EPYC, Intel Xeon).", "r²SCAN relaxation after a trajectory, in VASP, 2 runs (184 atoms): 787 to 828 s each on 32 vCPUs (AMD EPYC).", "single points in VASP (r²SCAN, PBEsol, RPBE), 3 runs (184 atoms): 99 to 387 s each on 32 vCPUs (AMD EPYC).", "single point in VASP (r²SCAN), 4 runs (184 atoms): 162 to 575 s each on 32 vCPUs (AMD EPYC, Intel Xeon).", "single points in VASP (r²SCAN, HSE06), 3 runs (184 atoms): 513 to 1,291 s each on 32 vCPUs (AMD EPYC).", "r²SCAN single point in VASP, with Bader's charges by critic2 (184 atoms): 113 s on 32 vCPUs (AMD EPYC)."]}